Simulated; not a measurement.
{"material": "amorphous SiO₂/largely crystalline HfO₂ with an oxide layer of 75% Ce and 25% Gd", "family": "dipole layers between amorphous silica and largely crystalline hafnia", "design": {"dopant": "Ce", "codopant": "Gd", "share": 25}, "added_cations_1e14_per_cm2": {"Ce": 5.44, "Gd": 1.81}, "method": "Learned potentials made this structure. NEP89 quenched the two films, and PET-MAD relaxed them, and then, with every mass set to 25 u, melted the middle of the stack at 5000 K, held it at 3200 K for 4.5 ps, cooled it to 1400 K in 9 ps and then to 100 K, and relaxed it. r²SCAN in VASP at 420 eV (PAW, Γ point, dipole correction) then relaxed it for up to 12 steps, towards 0.12 eV/Å. Atoms tagged 0 stayed where the potentials put them, and those tagged 2 moved as one body. A threshold shift is the vacuum step of a blank, which is the same stack with a layer of HfO₂, less this stack's. The learned potential is poor for open 4f shells, so it melted Y in place of Gd, and only the DFT relaxation tells the two apart. There Gd is trivalent, with its 4f electrons held in the core, so their levels are left out of the gap. Our DFT code has no PAW file of Eu, Gd or Yb with 4f in the core, so VASP calculated these cells. The undoped ones are our DFT code's.", "check_against_measurements": "This method missed its check: for six elements, differences between mean shifts were 0.32 V off, where 0.25 was allowed and predicting no change gives 0.44. That supports a large change's direction, and not its size. The other quantities are unchecked. No measured shift was compared for Ce. Measured with Gd alone, in other stacks: about −0.35 V from a cap of unknown dose, though +0.11 V without the gate's silicon overlayer (Caraveo-Frescas et al., Applied Physics Letters, 2012).", "limits": "There is no silicon channel, gate metal or fixed charge, and the layer was put at the interface by hand. The potentials have no explicit long-range electrostatics. PET-MAD's energies favour large dipoles more than r²SCAN's do, so it probably exaggerates differences between layers. The slab's free faces can set its gap. The melt's height is fixed by an assumed volume for each oxide, which the added thickness mostly repeats.", "note": "This is one small glass. Its step scatters from glass to glass by 0.6 to 1.2 V, depending on the layer, so only the mean of many is a prediction. A state's shares are of its weight inside VASP's PAW spheres, and another division would give other shares.", "zero_of_the_shifts": "The blank only adds HfO₂ to HfO₂, which should shift nothing, yet its vacuum step lies 0.26 ± 0.05 V from that of the stack with no layer, for an unknown cause. So the zero of these shifts is unsure by about that much, and those from the blank were mostly more negative than the measured ones.", "threshold_shift_of_all_cells_V": {"mean": -0.508, "standard_error": 0.065, "cells": 121, "mean_from_the_stack_with_no_layer": -0.233}, "r2SCAN": {"vacuum_step_hafnia_less_silica_eV": -1.076, "slab_gap_eV": 1.5, "highest_filled_state_shares": {"Si": 0.0, "O": 0.95, "Hf": 0.05, "Ce": 0.0, "Gd": 0.0}, "lowest_empty_state_shares": {"Si": 0.0, "O": 0.02, "Hf": 0.0, "Ce": 0.98, "Gd": 0.0}, "threshold_shift_V": -0.841, "largest_force_left_eV_per_angstrom": 0.362, "dopants": {"Ce": {"effective_coordination_number": 5.43, "oxygen_bond_angstrom": 2.249, "share_of_its_oxygens_on_Si": 0.27, "share_of_its_oxygens_on_Hf": 0.62}, "Gd": {"effective_coordination_number": 6.7, "oxygen_bond_angstrom": 2.335, "share_of_its_oxygens_on_Si": 0.08, "share_of_its_oxygens_on_Hf": 0.77}}, "Si_O_Si_bridges": 44, "oxygens_on_one_Si": 8, "O_O_bonds": 0}, "structure_from_the_learned_potentials": {"cell_angstrom": [10.5, 10.5, 29.0], "elements": "Si Si O O Si O Si O O O O O Si O O O Si O O O O Si O O Si O O O O O Si O O O O O O Si O O Si O O O Si O O O O O O Si O Si O O O Si O Si Si O Si Si Si Si Si O Si O Si O O O O Hf O Hf O O Hf O O Hf Hf Hf O Hf Hf O Hf O O O O O O O O Hf Hf O O O Hf Hf O Hf O O O O O Hf O O Hf Hf O O O Hf O O O O O Hf O O O Hf Hf O O O O Hf Hf Hf O O O O O O O O O O Ce Ce O Ce Ce O O Ce O O O Gd O Gd O O Ce", "tags": "11101100101010010100111100111001100011101110011100100000011110100000011022212222111112112111122221212221221222112112221111211121112221221121212111111111111111111111111", "positions_angstrom": [[8.929, 7.921, 11.046], [5.786, 0.223, 14.968], [9.779, 7.41, 9.757], [8.092, 8.083, 7.531], [0.069, 2.285, 8.692], [6.829, 6.828, 14.813], [3.524, 4.917, 7.556], [3.116, 3.634, 6.612], [1.577, 9.731, 9.904], [4.098, 6.416, 5.064], [6.13, 0.467, 16.532], [0.769, 2.7, 5.635], [0.132, 10.376, 10.274], [2.774, 8.664, 6.034], [2.64, 6.227, 7.197], [7.702, 1.785, 9.46], [5.498, 5.743, 5.696], [10.464, 3.087, 10.075], [1.29, 6.825, 5.108], [4.812, 10.078, 5.628], [3.886, 8.683, 10.496], [4.147, 4.999, 10.423], [7.207, 0.601, 14.278], [3.677, 0.802, 10.544], [6.309, 0.128, 5.822], [5.06, 5.32, 7.203], [5.238, 7.57, 12.655], [3.497, 6.17, 11.321], [3.27, 4.696, 9.104], [6.863, 2.955, 7.266], [2.055, 2.389, 6.591], [5.175, 2.125, 8.996], [9.265, 7.849, 12.6], [10.346, 6.828, 7.45], [1.585, 2.335, 8.149], [8.13, 5.674, 8.544], [10.188, 0.729, 8.969], [7.498, 2.558, 10.888], [6.083, 1.96, 11.439], [6.619, 6.899, 5.64], [10.337, 2.462, 11.558], [7.609, 4.173, 10.705], [7.576, 6.997, 10.771], [3.594, 10.123, 8.063], [2.75, 7.057, 5.803], [4.121, 3.502, 11.095], [5.62, 5.502, 9.923], [8.728, 2.152, 11.852], [6.418, 1.572, 5.063], [9.166, 7.465, 5.208], [5.397, 9.166, 14.67], [3.431, 10.082, 6.457], [10.021, 4.987, 5.698], [7.791, 7.989, 5.923], [2.642, 0.963, 6.093], [6.151, 4.342, 5.089], [6.517, 0.387, 7.407], [3.803, 7.705, 11.853], [9.301, 9.553, 10.804], [3.203, 9.948, 9.705], [4.693, 2.076, 10.554], [9.66, 3.036, 7.618], [7.234, 5.583, 9.968], [9.029, 7.041, 8.37], [10.364, 6.546, 5.838], [6.956, 3.012, 5.632], [6.589, 1.735, 8.293], [8.534, 3.008, 5.236], [9.867, 3.431, 6.044], [9.736, 1.983, 18.355], [5.516, 7.55, 14.277], [7.341, 9.453, 5.37], [6.032, 7.343, 23.931], [8.424, 9.092, 21.924], [3.224, 0.342, 23.878], [0.289, 3.748, 14.49], [5.703, 2.093, 22.12], [9.841, 0.339, 22.409], [6.032, 0.343, 23.931], [3.175, 9.094, 21.921], [0.672, 0.334, 17.759], [7.002, 1.607, 18.655], [1.788, 3.831, 19.907], [2.928, 2.119, 19.743], [0.335, 3.828, 18.367], [7.176, 9.092, 23.508], [1.88, 7.304, 19.779], [8.417, 2.226, 19.89], [4.59, 7.343, 22.404], [2.707, 8.259, 12.918], [2.91, 9.102, 19.711], [1.698, 5.361, 17.862], [9.59, 7.224, 16.069], [5.703, 5.592, 22.119], [3.174, 2.094, 21.922], [0.782, 0.34, 23.934], [3.174, 5.596, 21.922], [4.346, 7.375, 20.313], [8.472, 3.844, 23.883], [8.227, 5.623, 19.796], [1.928, 5.59, 23.509], [6.032, 3.844, 23.933], [0.453, 9.091, 22.121], [0.386, 0.893, 11.562], [7.177, 5.592, 23.509], [1.927, 2.09, 23.509], [9.629, 7.3, 20.231], [7.177, 2.092, 23.509], [0.782, 3.841, 23.937], [3.223, 3.843, 23.877], [6.883, 9.21, 18.661], [4.366, 9.011, 18.226], [8.424, 2.094, 21.925], [5.658, 7.42, 18.783], [4.401, 0.316, 20.242], [3.224, 7.343, 23.88], [9.84, 7.34, 22.409], [4.591, 3.844, 22.405], [4.303, 3.821, 20.161], [9.529, 5.511, 18.222], [9.66, 0.264, 16.302], [2.964, 5.549, 19.73], [0.452, 5.591, 22.122], [4.234, 1.839, 18.136], [0.597, 3.383, 12.545], [4.194, 7.058, 15.083], [0.452, 2.091, 22.124], [5.547, 0.232, 18.464], [9.675, 1.969, 14.351], [1.792, 0.392, 19.707], [0.784, 7.34, 23.934], [1.929, 9.089, 23.508], [9.84, 3.84, 22.41], [0.558, 9.43, 14.166], [8.473, 7.343, 23.884], [8.473, 0.341, 23.882], [9.828, 9.245, 18.379], [8.494, 8.973, 19.847], [4.592, 0.344, 22.406], [3.261, 2.098, 16.231], [5.702, 9.094, 22.118], [9.158, 0.341, 20.376], [8.424, 5.595, 21.924], [7.178, 3.916, 19.828], [4.308, 0.928, 14.817], [9.688, 3.87, 20.218], [1.795, 9.11, 17.956], [9.369, 5.237, 14.255], [7.083, 7.271, 20.2], [1.478, 5.48, 14.251], [9.406, 0.024, 13.715], [0.445, 7.386, 17.966], [2.035, 3.296, 15.33], [8.323, 1.84, 16.386], [2.794, 9.132, 15.055], [4.356, 3.781, 16.363], [6.918, 5.952, 18.025], [0.201, 7.076, 14.116], [9.944, 3.71, 16.411], [1.728, 7.513, 15.886], [7.173, 3.588, 16.495], [3.0, 5.445, 15.957], [1.997, 0.379, 16.147], [5.616, 3.902, 18.195], [4.308, 5.856, 18.226], [1.748, 2.277, 17.88], [8.19, 5.576, 16.076]]}, "structure_after_r2SCAN": {"cell_angstrom": [10.5, 10.5, 29.0], "elements": "Si Si O O Si O Si O O O O O Si O O O Si O O O O Si O O Si O O O O O Si O O O O O O Si O O Si O O O Si O O O O O O Si O Si O O O Si O Si Si O Si Si Si Si Si O Si O Si O O O O Hf O Hf O O Hf O O Hf Hf Hf O Hf Hf O Hf O O O O O O O O Hf Hf O O O Hf Hf O Hf O O O O O Hf O O Hf Hf O O O Hf O O O O O Hf O O O Hf Hf O O O O Hf Hf Hf O O O O O O O O O O Ce Ce O Ce Ce O O Ce O O O Gd O Gd O O Ce", "tags": "11101100101010010100111100111001100011101110011100100000011110100000011022212222111112112111122221212221221222112112221111211121112221221121212111111111111111111111111", "positions_angstrom": [[9.017, 7.872, 11.057], [6.092, 0.026, 14.955], [9.829, 7.378, 9.741], [8.092, 8.083, 7.531], [0.066, 2.269, 8.683], [7.071, 6.644, 14.659], [3.524, 4.917, 7.556], [3.116, 3.634, 6.612], [1.611, 9.703, 9.914], [4.098, 6.416, 5.064], [6.461, 0.209, 16.52], [0.769, 2.7, 5.635], [0.153, 10.341, 10.247], [2.774, 8.664, 6.034], [2.64, 6.227, 7.197], [7.71, 1.772, 9.459], [5.498, 5.743, 5.696], [10.445, 3.049, 10.073], [1.29, 6.825, 5.108], [4.812, 10.078, 5.628], [3.948, 8.672, 10.495], [4.175, 4.981, 10.413], [7.516, 0.398, 14.268], [3.698, 0.785, 10.553], [6.309, 0.128, 5.822], [5.06, 5.32, 7.203], [5.392, 7.47, 12.567], [3.522, 6.154, 11.307], [3.288, 4.68, 9.104], [6.863, 2.955, 7.266], [2.055, 2.389, 6.591], [5.182, 2.128, 9.003], [9.489, 7.782, 12.578], [10.346, 6.828, 7.45], [1.585, 2.335, 8.149], [8.13, 5.674, 8.544], [10.209, 0.699, 8.947], [7.52, 2.546, 10.893], [6.103, 1.939, 11.443], [6.619, 6.899, 5.64], [10.347, 2.427, 11.556], [7.61, 4.16, 10.707], [7.656, 6.958, 10.813], [3.594, 10.123, 8.063], [2.75, 7.057, 5.803], [4.151, 3.495, 11.101], [5.64, 5.517, 9.924], [8.748, 2.169, 11.87], [6.418, 1.572, 5.063], [9.166, 7.465, 5.208], [5.663, 8.991, 14.622], [3.431, 10.082, 6.457], [10.021, 4.987, 5.698], [7.791, 7.989, 5.923], [2.642, 0.963, 6.093], [6.151, 4.342, 5.089], [6.517, 0.387, 7.407], [3.926, 7.661, 11.829], [9.335, 9.509, 10.794], [3.236, 9.932, 9.707], [4.712, 2.063, 10.564], [9.66, 3.036, 7.618], [7.255, 5.571, 9.976], [9.029, 7.041, 8.37], [10.364, 6.546, 5.838], [6.956, 3.012, 5.632], [6.589, 1.735, 8.293], [8.534, 3.008, 5.236], [9.867, 3.431, 6.044], [9.998, 1.782, 18.3], [5.75, 7.389, 14.179], [7.341, 9.453, 5.37], [6.274, 7.137, 23.863], [8.666, 8.886, 21.856], [3.466, 0.136, 23.811], [0.554, 3.586, 14.451], [5.945, 1.887, 22.052], [10.083, 0.133, 22.341], [6.273, 0.137, 23.864], [3.417, 8.888, 21.854], [0.964, 0.144, 17.731], [7.239, 1.438, 18.63], [2.047, 3.621, 19.857], [3.192, 1.922, 19.694], [0.597, 3.629, 18.322], [7.418, 8.886, 23.441], [2.166, 7.106, 19.687], [8.684, 2.031, 19.838], [4.832, 7.137, 22.337], [2.887, 8.177, 12.961], [3.188, 8.895, 19.644], [1.964, 5.143, 17.834], [9.851, 7.048, 16.002], [5.945, 5.386, 22.051], [3.416, 1.888, 21.854], [1.024, 0.133, 23.867], [3.416, 5.39, 21.854], [4.608, 7.189, 20.255], [8.714, 3.638, 23.815], [8.506, 5.434, 19.737], [2.17, 5.384, 23.442], [6.274, 3.638, 23.865], [0.694, 8.885, 22.054], [0.39, 0.85, 11.546], [7.419, 5.386, 23.442], [2.169, 1.884, 23.441], [9.895, 7.104, 20.161], [7.418, 1.886, 23.442], [1.024, 3.635, 23.869], [3.465, 3.636, 23.81], [7.142, 9.028, 18.676], [4.65, 8.81, 18.162], [8.666, 1.888, 21.857], [5.931, 7.227, 18.75], [4.661, 0.108, 20.185], [3.466, 7.137, 23.813], [10.082, 7.134, 22.342], [4.833, 3.638, 22.337], [4.55, 3.601, 20.108], [9.802, 5.309, 18.159], [9.976, 0.093, 16.188], [3.219, 5.339, 19.676], [0.694, 5.384, 22.055], [4.49, 1.608, 18.072], [0.733, 3.314, 12.488], [4.454, 6.883, 15.018], [0.693, 1.885, 22.056], [5.819, 0.036, 18.432], [9.924, 1.815, 14.271], [2.065, 0.192, 19.646], [1.026, 7.134, 23.866], [2.171, 8.883, 23.44], [10.082, 3.634, 22.342], [0.818, 9.217, 14.203], [8.715, 7.137, 23.816], [8.715, 0.135, 23.814], [10.114, 9.076, 18.326], [8.779, 8.782, 19.794], [4.833, 0.138, 22.338], [3.542, 1.913, 16.182], [5.944, 8.887, 22.051], [9.42, 0.146, 20.316], [8.666, 5.389, 21.856], [7.476, 3.735, 19.781], [4.645, 0.781, 14.819], [9.957, 3.663, 20.16], [2.091, 8.935, 17.877], [9.643, 5.079, 14.211], [7.353, 7.06, 20.144], [1.756, 5.278, 14.208], [9.719, -0.16, 13.73], [0.713, 7.179, 17.904], [2.296, 3.055, 15.245], [8.607, 1.662, 16.347], [3.063, 8.927, 15.128], [4.628, 3.57, 16.304], [7.195, 5.784, 17.952], [0.473, 6.893, 14.058], [10.229, 3.516, 16.355], [1.977, 7.29, 15.869], [7.471, 3.408, 16.435], [3.264, 5.245, 15.912], [2.293, 0.202, 16.109], [5.894, 3.687, 18.155], [4.578, 5.656, 18.199], [2.016, 2.085, 17.831], [8.431, 5.407, 16.014]]}, "run_times": ["melt and quench of 2 cells with the learned potential PET-MAD, 64 runs (167 atoms): 2,707 to 6,148 s each on 4 vCPUs (AMD EPYC, Intel Xeon).", "r²SCAN relaxation in VASP, 127 runs (167 atoms): 1,610 to 22,745 s each on 16 vCPUs (AMD EPYC, Intel Xeon).", "HSE06 single point in VASP, 4 runs (167 atoms): 1,684 to 2,945 s each on 16 vCPUs (AMD EPYC, Intel Xeon).", "r²SCAN relaxation in VASP, with no result as it passed its time limit: 24,004 s on 16 vCPUs (Intel Xeon)."]}